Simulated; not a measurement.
{"formula": "LaNiGa2", "space_group": "R-3m", "property": "relaxed structure and formation energy", "method": {"name": "r²SCAN", "program": "dft", "known_error": "On alloys and other crystals with few anions or none in our tests, it missed measured formation enthalpies by 0.05 eV per atom and volumes by 1.5% on average. Its competing phases and elements may have used any of our builds. Put on one zero, their energies agreed within 0.13 meV per atom in nine of ten, but about one magnetic run in fifty ended in another state."}, "notes": ["A learned potential took the relaxation's first steps, and DFT finished it. No distortion of lower symmetry was looked for, except any that an order of spins or orbitals brings, so the crystal may be unstable against one.", "The hull is built from a list of measured and predicted phases of these elements, in the same method. Most of those were relaxed by a learned potential and then loosely by DFT, which in a few left the potential's cell as it was.", "In our tests the cohesive energies of 22 transition metals missed by 0.4 eV per atom on average, and a compound carries its elements' errors in proportion.", "The states at the Fermi level are averaged over about 0.1 eV.", "The formation energy is relative to double hcp La, ferromagnetic fcc Ni and α-Ga."], "structure": {"cell": {"a": 4.105, "c": 16.453}, "sites": [["La", "3a", 0, 0, 0], ["Ni", "3b", 0, 0, 0.5], ["Ga", "6c", 0, 0, 0.2061]], "relaxed_in": "r²SCAN", "before_relaxation": {"source": "a calculated one from the Alexandria database", "space_group": "R-3m", "cell": {"a": 4.149, "c": 16.355}, "sites": [["La", "3a", 0, 0, 0], ["Ni", "3b", 0, 0, 0.5], ["Ga", "6c", 0, 0, 0.2079]]}}, "values": {"formation_energy_eV_per_atom": -0.611, "energy_above_hull_meV_per_atom": 61, "cohesive_energy_eV_per_atom": 4.18, "band_gap_eV": 0.0, "states_at_fermi_level_per_eV_per_atom": 0.6, "unenhanced_sommerfeld_coefficient_mJ_per_K2_per_mol_of_atoms": 1.41, "density_g_per_cm3": 6.99, "volume_Å3_per_atom": 20.01, "magnetic_order": "none", "dimensions_of_bonding": 3, "is_polar": false, "nearest_neighbours_Å": {"Ni–Ga": 2.46, "La–Ga": 3.16}, "neighbours": {"La": "8 Ga (6 at 3.16 and 2 at 3.39 Å) and 6 Ni at 3.62 Å", "Ni": "6 Ga at 2.46 Å and 6 La at 3.62 Å", "Ga": "3 Ni at 2.46 Å, 3 Ga at 2.70 Å and 4 La (3 at 3.16 and 1 at 3.39 Å)"}, "lowest_mixture_of_other_formulas": [{"formula": "LaGa2", "space_group": "P6/mmm", "share_of_atoms": 0.5, "formation_energy_eV_per_atom": -0.819, "structure_is_from": "the Materials Project"}, {"formula": "LaNi2Ga3", "space_group": "Cmcm", "share_of_atoms": 0.25, "formation_energy_eV_per_atom": -0.612, "structure_is_by_analogy": true}, {"formula": "LaNi4Ga", "space_group": "Cmmm", "share_of_atoms": 0.25, "formation_energy_eV_per_atom": -0.408, "structure_is_by_analogy": true}], "energy_above_that_mixture_meV_per_atom": 54}, "notes_on_the_results": {"notes": ["The crystal lies 61 meV per atom above another structure of this formula, one from the Materials Project in space group Cmmm. That structure has a formation energy of −0.672 eV per atom and 19.7 Å³ per atom, and is listed with 8 atoms in its primitive cell. On its own mesh of k-points, that structure's gap is zero in r²SCAN. The Materials Project or the COD lists a sample in that space group.", "No lower state came from starting with parallel or opposed spins."]}, "run_times": {"relaxation_and_ground_state": ["The learned potential PET-OMat, first guess at the structure, which DFT may not use (4 atoms): 9 s on 4 vCPUs (AMD EPYC).", "r²SCAN single point, 7 runs: from 6 s (4 atoms, 500 k-points, light settings) to 15 s (8 atoms, 392 k-points, spin-polarised, light settings) on 4 vCPUs (Intel Xeon), summing to 72 s.", "r²SCAN single point, 2 runs (8 atoms, spin-polarised, light settings): 7 s (250 k-points) and 13 s (392 k-points) on 16 vCPUs (Intel Xeon).", "r²SCAN relaxation (4 atoms, 500 k-points, 5 steps): 17 s on 4 vCPUs (Intel Xeon).", "r²SCAN relaxation (4 atoms, 2,560 k-points, 6 steps): 14 s on 16 vCPUs (Intel Xeon).", "r²SCAN single point with band energies (4 atoms, 675 k-points, bands at 264 k-points): 14 s on 4 vCPUs (Intel Xeon).", "Together these used 17 vCPU-minutes."]}}